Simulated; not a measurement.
{"formula": "Y2GaGe", "space_group": "Amm2", "property": "magnetic ground state among collinear orders", "method": {"name": "r²SCAN", "program": "dft", "known_error": "On metals with no moment on V to Ni or in an f shell in our tests, it told rightly whether a magnet has a net moment or is an antiferromagnet in 4 of 7, gave moments to 7 of 18 that have no magnetic order, and made weak magnets' moments several times too large. Its competing phases and elements may have used any of our builds. Put on one zero, their energies agreed within 0.13 meV per atom in nine of ten, but about one magnetic run in fifty ended in another state."}, "notes": ["The moments are spins alone, and a site's is that within a sphere whose radius is about 0.4 of its atom's shortest bond.", "A label such as Y1 counts that element's sites, in the structure's order."], "caution": "Some of these results are doubtful; see the notes after them.", "structure": {"cell": {"a": 3.985, "b": 4.312, "c": 10.806}, "sites": [["Y", "2a", 0, 0, 0], ["Y", "2b", 0.5, 0, 0.281], ["Ga", "2a", 0, 0, 0.7183], ["Ge", "2b", 0.5, 0, 0.5639]], "relaxed_in": "r²SCAN", "starting_structure": "a calculated one from the Open Quantum Materials Database"}, "values": {"magnetic_order": "antiferromagnetic", "kind_of_order_is_decided_in_this_method": true, "net_moment_μB_per_formula_unit": 0.0, "site_moments_μB": {"Y1": [0.1, -0.1], "Y2": [0.1, -0.1]}, "list_of_orders": [{"order": "the ground state's order", "energy_meV_per_magnetic_atom": -7.2}, {"order": "no moments", "energy_meV_per_magnetic_atom": 0}]}, "ground_state": {"method": "r²SCAN", "program": "dft", "energy_above_hull_meV_per_atom": 0}, "notes_on_the_results": {"notes": ["By their coarse meshes of k-points, the list's energies can be several meV off.", "Spins are opposed in all of the Y1–Y2 pairs at 3.63 Å and in none at 3.77 Å. The spins form alternating (012) layers, 1.7 Å apart. Only some starts reach its moments, and DFT often gives such a metal moments that the real one lacks, so this one's may not be real.", "This is the lowest state found from eight collinear starts. The list's distances and energies, per Y, are from rougher runs with fewer k-points, on the structure relaxed from parallel spins. With the two compared states relaxed and with the full k-points, this state lies 9.5 meV per Y below the state without moments."]}}